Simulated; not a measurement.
{"property": "how strain changes a hop's barrier", "host": "zircon-type HfSiO4", "formula": "HfSiO4", "defect": "an interstitial N", "symbol": "N_i", "method": "Plane-wave PAW DFT, in a supercell of 180 sites with one k-point away from Γ, Gaussian smearing of 0.01 eV and no symmetry, at 0 K and without vibrations, dispersion or spin–orbit coupling. The starts are the lowest form and the highest saddle of the lowest path for long-range travel that a search with elastic bands had found in r²SCAN, without strain and with an older build. r²SCAN relaxed the atoms to 0.005 eV/Å without strain, and to 0.01 at each strain of the series. The saddle, to twice those forces, came from a minimum-mode search that tested its curvature and order once but not its ends, and was mostly followed by relaxations across that mode and our own Newton steps along it. HSE06 and PBEsol each moved the atoms again, without strain. Each method has its own lattice and elastic constants, and its cutoff's middle is 570 eV in r²SCAN, 510 eV in HSE06 and 510 eV in PBEsol. Each relaxed cell was searched for lower electronic states. A strained one starts from the unstrained structure and magnetic order, so another form may come lower under strain. Dipoles come from the stress less the perfect supercell's, averaged over the defect's own symmetry. Charged formation energies have Kumagai and Oba's correction, with r²SCAN's static permittivity and its slope in the strain. Their dipoles take the band edge's own slope, in place of the program's estimated offset. A barrier is a plain difference of energies.", "known_error": "This kind missed its check against measurements. The main methods missed five measured migration volumes, all small, by 93% of their mean size on average. Only one was in a host with a gap, germanium, where r²SCAN has the right sign but over twice the size. No saddle's anisotropy was checked. A migration volume can depend on the supercell's size, mostly in oxides and Ge. In r²SCAN a larger supercell changed 13 of 77 migration volumes by over 10% and 0.5 Å³, with a median of 19% among those. Ten of them were among the 32 in oxides, and two among the five in Ge.", "definitions": "Strain and stress are positive in tension. The conventional cell's a lies along x and its b in the plane of x and y, and tensors are listed as xx, yy, zz, yz, xz and xy. The elastic dipole is minus the formation energy's slope in the strain, with the atoms' chemical potentials fixed. The relaxation volume is that energy's slope in the pressure, where 1 Å³ is 6.24 meV/GPa. It's the crystal's change of volume at a fixed number of sites. An atom's listed neighbours are only its nearest, and may leave out bonds that are over about a tenth longer. A charged defect's values depend on where its electrons go, and have the Fermi level tied to the valence band's top unless they name the conduction band. Where a strain splits either edge, dipoles and slopes take its mean. The barrier is the saddle's energy over the lowest form's, which needn't lie beside it, and leaves out the defect's formation. The migration dipole is the saddle's less the mean over the lowest form's orientations, and a positive migration volume means that pressure raises the barrier. Under biaxial strain the crystal is a film on the named plane with a free face, and under uniaxial stress a bar along the named direction with free sides, both by linear elasticity. Slopes are for the printed orientation under each equivalent plane or direction. The series takes at each sign the one that lowers the energy most, as if the defect could turn, and does so for the form and the saddle separately, so it gives the easiest copy of this hop, which needn't be enough for long-range travel. The barrier's slopes hold only while a strain splits the lowest form's orientations by less than kT.", "notes": ["This charge needn't be the stable one at a given Fermi level."], "host_crystal": {"space_group": "I4_1/amd", "a_b_c_Å": {"r²SCAN": [6.581, 6.581, 5.971], "HSE06": [6.591, 6.591, 5.958], "PBEsol": [6.582, 6.582, 5.965]}, "volume_per_atom_Å3": {"r²SCAN": 10.78, "HSE06": 10.78, "PBEsol": 10.77}, "bulk_modulus_GPa": {"r²SCAN": 235, "HSE06": 231, "PBEsol": 226}, "elastic_constants_in_r²SCAN_GPa": {"C11": 448, "C12": 69, "C13": 156, "C33": 501, "C44": 117, "C66": 53}, "band_gap_eV": {"r²SCAN": 5.99, "HSE06": 7.24, "PBEsol": 5.37}, "gap_under_pressure_meV_per_GPa": {"r²SCAN": 24.8, "HSE06": 24.6, "PBEsol": 22.8}}, "lowest_form": {"charge": 3, "net_spin_μB": 0, "structure_in_r²SCAN": {"point_group_within_0.1_Å": "1", "in_words": "One N lies between the sites, with 2 O at 1.25 to 1.26 Å. One Si lies between the sites, with 4 O at 1.59 to 1.68 Å. A site of Si, which in the perfect crystal has 4 neighbours at a mean 1.62 Å, is empty, with 1 O at 1.38 Å, 1 O at 1.58 Å and 2 O at 1.75 to 1.77 Å from its middle. The host's other largest moves are O by 0.40 Å, O by 0.40 Å, O by 0.38 Å and O by 0.36 Å.", "nearest_atoms_Å": ["N -0.77 1.20 -0.20", "Si 1.04 -1.26 0.10", "O -0.61 1.27 1.05", "O -1.42 0.23 -0.65", "O 1.05 -0.17 -1.06", "O -0.05 -1.24 1.25", "O 2.64 -1.18 0.63", "O 0.96 -2.85 -0.42"]}, "Bader_charges_and_volumes_in_r²SCAN": "N +0.56 e and 6.9 Å³; Si +3.31 e and 2.8 Å³; the perfect host's Hf +2.81 e and 9.4 Å³; the perfect host's O -1.53 e and 13.1 Å³; the perfect host's Si +3.32 e and 2.8 Å³", "elastic_dipole_eV": {"r²SCAN": [12.7, 13.8, 10.1, -5.8, -7.2, -1.0], "HSE06": [12.9, 14.0, 10.7, -5.9, -7.2, -1.2], "PBEsol": [11.6, 12.4, 10.0, -5.1, -6.4, -0.9]}, "relaxation_volume_Å3": {"r²SCAN": 8.5, "HSE06": 8.9, "PBEsol": 8.2}, "relaxation_volume_with_the_Fermi_level_at_the_conduction_band_Å3": {"r²SCAN": 20.5, "HSE06": 20.7, "PBEsol": 19.1}}, "saddle": {"charge": 3, "net_spin_μB": 0, "structure_in_r²SCAN": {"point_group_within_0.1_Å": "1", "in_words": "One N lies between the sites, with 1 O at 1.21 Å and 1 O at 1.47 Å. The host's other largest moves are Si by 0.75 Å, O by 0.65 Å and O by 0.44 Å.", "nearest_atoms_Å": ["N 0.00 0.00 0.00", "O 0.76 0.27 -0.90", "O -0.02 -1.46 0.18", "O -0.05 2.17 0.89", "Si 1.21 2.44 0.01"]}, "Bader_charges_and_volumes_in_r²SCAN": "N +0.56 e and 6.9 Å³", "elastic_dipole_eV": {"r²SCAN": [10.7, 18.8, 17.4, -0.9, -0.7, 0.2], "HSE06": [11.9, 18.5, 18.7, -1.0, -0.4, -0.2], "PBEsol": [9.8, 16.4, 16.7, -1.4, -0.9, 0.3]}, "relaxation_volume_Å3": {"r²SCAN": 10.5, "HSE06": 11.1, "PBEsol": 9.8}, "relaxation_volume_with_the_Fermi_level_at_the_conduction_band_Å3": {"r²SCAN": 22.4, "HSE06": 22.9, "PBEsol": 20.8}}, "hop": {"largest_moves_between_its_ends": "N by (0.6, 1.7, -1.5) Å, Si by (-1.3, 1.3, 0.0) Å and Si by (1.3, 1.3, 0.0) Å", "barrier_eV": {"r²SCAN": 2.42, "HSE06": 2.61, "PBEsol": 2.3}, "migration_dipole_eV": {"r²SCAN": [-2.5, 5.5, 7.3, -0.9, -0.7, 0.2], "HSE06": [-1.5, 5.1, 7.9, -1.0, -0.4, -0.2], "PBEsol": [-2.2, 4.3, 6.7, -1.4, -0.9, 0.3]}, "migration_volume_Å3": {"r²SCAN": 1.9, "HSE06": 2.1, "PBEsol": 1.7}, "slopes_of_the_barrier": {"meV_per_%_of_biaxial_strain": {"(0 0 1)": {"r²SCAN": 15, "HSE06": 13, "PBEsol": 21}}, "meV_per_%_of_strain_under_uniaxial_stress": {"[1 0 0]": {"r²SCAN": 50, "HSE06": 41, "PBEsol": 45}, "[0 1 0]": {"r²SCAN": -35, "HSE06": -28, "PBEsol": -25}}}, "classical_rates_with_an_assumed_prefactor_of_1e13_per_s": {"at_400_°C": {"log10_of_hops_per_s": {"r²SCAN": -5.1, "HSE06": -6.6, "PBEsol": -4.2}, "factor_at_1_GPa_of_pressure": {"r²SCAN": 0.81, "HSE06": 0.79, "PBEsol": 0.84}, "range_of_the_methods_in_decades": 2.4}}}, "agreement_of_the_methods": "Each of the defect's volumes and slopes has 3 methods. Of the 8 that aren't close to zero, they agree on every sign, and their range is a median 15% of the largest size.", "series_in_r²SCAN": {"hydrostatic_pressure": {"volume_change_%": [-1.5, 0.0, 1.5], "pressure_GPa": [3.67, 0.0, -3.39], "lowest_form": {"mean_distance_from_N_to_its_2_nearest_O_Å": [1.257, 1.258, 1.259]}, "saddle": {"mean_distance_from_N_to_its_1_nearest_O_Å": [1.21, 1.208, 1.206]}, "barrier_eV": [2.467, 2.424, 2.382]}, "biaxial_strain_on_(0 0 1)": {"strain_%": [-2.0, -1.0, 0.0, 1.0, 2.0], "stress_GPa": [-9.27, -4.41, 0.0, 3.98, 7.53], "volume_change_per_unit_strain": 1.38, "lowest_form": {"mean_distance_from_N_to_its_2_nearest_O_Å": [1.257, 1.258, 1.258, 1.259, 1.259]}, "saddle": {"mean_distance_from_N_to_its_1_nearest_O_Å": [1.217, 1.213, 1.208, 1.205, 1.201]}, "barrier_eV": [2.4, 2.411, 2.424, 2.441, 2.464]}, "uniaxial_stress_along_[1 0 0]_unless_another_is_named": {"strain_%": [-1.0, 0.0, 1.0], "stress_GPa": [-4.13, 0.0, 3.83], "volume_change_per_unit_strain": 0.65, "lowest_form": {"direction": ["[1 0 0]", null, "[0 1 0]"], "mean_distance_from_N_to_its_2_nearest_O_Å": [1.258, 1.258, 1.259]}, "saddle": {"direction": ["[1 0 0]", null, "[0 1 0]"], "mean_distance_from_N_to_its_1_nearest_O_Å": [1.21, 1.208, 1.205]}, "barrier_eV": [2.384, 2.424, 2.397]}}, "run_times": ["r²SCAN relaxation and search for lower states of the perfect supercell, in the DFT code (180 atoms): 201 s on 16 vCPUs (AMD EPYC).", "r²SCAN relaxation and search for lower states, in the DFT code (181 atoms): 538 s on 16 vCPUs (AMD EPYC 9755).", "r²SCAN relaxations and searches for lower states under strain of the perfect supercell, in the DFT code, 4 runs (180 atoms): 239 to 641 s each on 16 vCPUs (AMD EPYC).", "r²SCAN relaxations and searches for lower states under strain, in the DFT code (181 atoms): 4,152 s on 16 vCPUs (AMD EPYC 9755).", "r²SCAN saddle search and search for lower states, in the DFT code (181 atoms): 1,494 s on 16 vCPUs (AMD EPYC 9755).", "r²SCAN saddle searches and searches for lower states under strain, in the DFT code (181 atoms): 5,172 s on 16 vCPUs (AMD EPYC 9755).", "HSE06 relaxation and search for lower states of the perfect supercell, in the DFT code (180 atoms): 38 s on one H200.", "HSE06 relaxation and search for lower states, in the DFT code (181 atoms): 55 s on one H100.", "HSE06 saddle search and search for lower states, in the DFT code (181 atoms): 52 s on one H100.", "PBEsol relaxation and search for lower states of the perfect supercell, in the DFT code (180 atoms): 111 s on 8 vCPUs (AMD EPYC).", "PBEsol relaxation and search for lower states, in the DFT code (181 atoms): 282 s on 8 vCPUs (AMD EPYC 9755).", "PBEsol saddle search and search for lower states, in the DFT code (181 atoms): 404 s on 8 vCPUs (AMD EPYC 9755)."]}